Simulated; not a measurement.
{"formula": "EuVF6", "space_group": "R-3", "property": "optical response and colour of a metal", "method": {"name": "r²SCAN+U (U = 1 eV on V)", "program": "dft", "known_error": "In our tests on 21 metals, its reflectance near 633 nm missed the measured one by 4 percentage points in the median, but by 19 to 28 in copper, TiN and AuAl₂, and in an earlier test by 38 in VN."}, "notes": ["The spectrum is that of independent particles, without local fields or spin–orbit coupling. The free electrons' damping isn't calculated, but taken as 0.1 eV. The transitions between bands are smeared by 0.1 eV, and their lifetimes, which would smooth peaks and dips, are left out.", "A reflectance is a flat surface's at normal incidence, and the colour is that of its mirror reflection in daylight. They and ε are means over polarisations. The film is free-standing and has that mean ε, and the sunlight is AM1.5G. The sphere is far smaller than the wavelength, and a value for a range is a mean over photon energy.", "The lowest plasmon is taken as the first energy at which ε₁ rises through zero with an ε₂ under 2, or under 5 if that zero is sharp. The strongest peak of energy loss can lie far higher.", "The remaining notes are on the crystal's structure and ground state.", "r²SCAN can make the volume of a compound of divalent Eu 5% too small. It also binds trivalent Eu too weakly, by about 0.6 eV for each Eu atom beyond its usual error, in our test against measurement.", "r²SCAN+U can choose the wrong magnetic order, or give one to a crystal that really has none."], "caution": "The crystal's structure or ground state is in some doubt; see the notes after the results.", "structure": {"cell": {"a": 5.39, "c": 14.739}, "sites": [["Eu", "3a", 0, 0, 0], ["V", "3b", 0, 0, 0.5], ["F", "18f", 0.0362, 0.3909, 0.2425]], "relaxed_in": "r²SCAN+U (U = 1 eV on V)", "starting_structure": "a calculated one, made by putting other elements into a structure from the Materials Project or the Crystallography Open Database and relaxing it with the learned potential PET-OMat"}, "values": {"unscreened_plasma_energy_of_free_electrons_eV": 0.46, "polarisation_of_plasmon_and_onset": "along c", "lowest_plasmon_eV": 0.71, "interband_onset_eV": null, "width_of_clear_window_above_plasmon_eV": 5.8, "reflectance_percent": {"450 nm": 5, "550 nm": 4, "633 nm": 4, "650 nm": 4}, "permittivity_at_633_nm": {"ε1": 2.3, "ε2": 0.05}, "interband_ε2": {"0.5 eV": 2.6, "0.75 eV": 0.49, "1 eV": 0.07, "1.25 eV": 0.06, "1.5 eV": 0.08, "2 eV": 0.08, "3 eV": 0.0, "5 eV": 0.24}, "colour_CIELAB": {"L*": 25, "a*": 0, "b*": -2, "C*": 2}, "sunlight_absorbed_by_an_opaque_piece_percent": 95, "daylight_through_a_10_nm_film_percent": 99, "width_of_hyperbolic_range_eV": null, "absorption_of_a_small_sphere_in_water_um2_per_um3": {"400 to 700 nm": 0.53, "700 to 1350 nm": 0.38}, "mean_interband_ε2_from_800_to_2500_nm": 0.41}, "ground_state": {"method": "r²SCAN+U", "program": "dft", "energy_above_hull_meV_per_atom": 35, "magnetic_order": "ferromagnetic", "kind_of_order_is_decided_in_this_method": false}, "notes_on_the_results": {"notes": ["The free electrons' plasma energy is 0.46 eV (0.4 across c and 0.6 along c). The plasmon is given for light polarised along c, where the crystal conducts best. With the transitions between bands, the lowest plasmon lies at 0.71 eV, where that polarisation's ε₁ rises through zero and ε₂, with the free electrons' part, is 0.63. By axis, the lowest plasmons are: 0.66 eV across c and 0.71 eV along c.", "Up to 8 eV, the mean ε₂ of the transitions between bands has local peaks of 0.45 at 4.4 eV, 1.1 at 5.6 eV and 1.7 at 6.6 eV. For light polarised along c, the ε₂ of the transitions between bands is already over 1 at 0.3 eV, the lowest energy that is looked at, so no onset is given. But it falls under 1 higher up. Counting only energies below 5 eV, it stays there longest from 0.64 eV, and that stretch ends at 6.51 eV. It stays under 1 from the plasmon up to 6.51 eV, which is a clear window of 5.80 eV.", "Between 0.5 and 5 eV, a small sphere of it in water absorbs with its most prominent peak at 4.43 eV, where its cross-section for each volume is 5.5 μm² per μm³ and ε is 2.7 + 0.55i for the polarisation that absorbs most. The sphere's plasmon needs ε₁ near −3.5 and a small ε₂.", "From 0.3 eV, the lowest energy that is looked at, to 0.51 eV, ε₁ is negative for one polarisation and positive for another, and that is the widest of several such stretches. But to count as hyperbolic it has to be larger in size than ε₂ in both, and no such range is 0.05 eV wide. Within that stretch it comes nearest at 0.36 eV, where ε is −3.4 + 3.4i across c and −3.0 + 2.4i along c.", "These are the figures of the magnetic order that is given, and can change much with that order. The plasma energy and colour can be far off if the moments are false. Its magnetic order, with its orbitals, has less symmetry than the structure, and so adds to any difference between polarisations. Domains, or warmth, would average that part out. r²SCAN+U misplaces the f levels of Eu, so the transitions from or to them are unreliable.", "The order of its spins splits polarisations that the structure makes alike, so its contrast between polarisations and any hyperbolic range may owe something to that order, and aren't given as values.", "The remaining notes are on the crystal's structure and ground state.", "The crystal's relaxation moved far from the starting structure.", "Its Eu has a moment of about 6 μB, which marks it as trivalent, or nearly so. The real trivalent ion has no moment in its ground state, since its orbital moment, which is left out here, cancels its spin. r²SCAN+U also puts its one empty majority-spin 4f level at or just above the Fermi level, which closes any real gap or makes it far too narrow.", "The magnetic order is undecided, since the lowest states are too close to rank with confidence.", "In its magnetic order, a distortion strains the crystal by up to 2.5% and shifts atoms by up to 0.06 Å, which is averaged out in the structure that is given.", "r²SCAN puts europium's filled 4f states too high, which often closes a gap, and then makes its magnetic order unreliable. In that functional the crystal's electrons nearly fill whole bands, so the real one may well be a semiconductor."]}, "run_times": {"this_property": ["r²SCAN+U single point with independent-particle optics (8 atoms, 810 k-points, 95 bands, k·p interpolation between the k-points, spin-polarised): 3.9 min on 16 vCPUs (Intel Xeon)."]}}